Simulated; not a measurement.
{"formula": "TiNiRh4Zn2", "space_group": "P4/mmm", "property": "magnetic moments under pressure", "method": {"name": "r²SCAN, from cells of slightly less and more volume with the shape and atoms relaxed, at 0 K", "program": "dft", "known_error": "In our tests of r²SCAN on three strongly magnetic metals, the net moment's fall with pressure was within 12% of the measured one in two of them, but three times too small in YFe₂, and in 29 crystals whose d ln m/d ln V was 1 or more, another meta-GGA found no magnetic order in half, and typically differed by a factor of two in the rest."}, "notes": ["The remaining notes are on the crystal's structure and ground state.", "r²SCAN can give a metal moments that are too large, or that the real one lacks, and can choose the wrong order."], "structure": {"cell": {"a": 4.229, "c": 5.969}, "sites": [["Ti", "1a", 0, 0, 0], ["Ni", "1d", 0.5, 0.5, 0.5], ["Rh", "4i", 0, 0.5, 0.2549], ["Zn", "1b", 0, 0, 0.5], ["Zn", "1c", 0.5, 0.5, 0]], "relaxed_in": "r²SCAN", "starting_structure": "a calculated one from the Open Quantum Materials Database"}, "values": {"log_moment_slope_with_log_volume": 0.98, "hydrostatic_bulk_modulus_GPa": 212}, "ground_state": {"method": "r²SCAN", "program": "dft", "energy_above_hull_meV_per_atom": 30, "magnetic_order": "ferromagnetic"}, "notes_on_the_results": {"notes": ["With 2% less and more volume (steps of 0.02 in ln V), and the shape and atoms relaxed, in the same magnetic order, the pressure changes by +4.44 and −4.02 GPa, which is a bulk modulus of 212 GPa. Each 1% of volume changes a by 0.32% and c by 0.35%.", "The integral of the spin density's size, which is 0.40 μB per atom, changes by −1.93% when squeezed and by +1.97% when stretched, so d ln m/d ln V is 0.98. The net moment changes by −0.012 and +0.012 μB per formula unit."]}, "run_times": {"this_property": ["r²SCAN relaxation in a fixed cell, 5 runs (8 atoms, 810 k-points, spin-polarised): from 7 s (1 step) to 26 s (3 steps) on 16 vCPUs, summing to 64 s."]}}